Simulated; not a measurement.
{"property": "binding of a point defect to a dislocation", "host": "GaP", "host_structure": "zinc-blende", "dislocation": "Lomer edge dislocation", "burgers_vector": "1/2⟨110⟩, 3.86 Å long", "line": "⟨110⟩", "glide_plane": "{001}", "core": "Ga core", "form": "5/7 ring (rings as seen along the line)", "defect": "Ge in place of P", "series": ["Substitutes for P, and its vacancy, at the Lomer edge dislocation (Ga core) in GaP, by defect", "Ge in place of P at the dislocations of GaP, by dislocation"], "definition": "The defect's energy in the perfect crystal less that at its best place found at the core, each over the same cell without it, so that a positive value means attraction. The defect is defined by the atoms added and removed, and may take any shape. The main value has the Fermi level at the middle of each method's own gap, and on each side the charge that HSE06 makes stable there, among those found. The cores' own bands keep their filling.", "cell": "A periodic cell of 560 atoms, 15.4 Å long along the line, has two straight dislocations of opposite sign. Each lies 19 Å from the nearest other, and the cell was strained to cancel its mean stress, except along the line. The two cores are chemically unlike, and can carry opposite charges, which shifts each one's electrostatic potential. One dislocation takes the defect.", "method": "Plane-wave PAW DFT in our DFT code, at 0 K, with no vibrations or spin–orbit coupling. Every run has a cutoff of 330 eV (the middle of its fade, and below the program's default for many elements) and Gaussian smearing of 0.01 eV. r²SCAN relaxed the structures, at its own lattice. The values in HSE06 and a dielectric-dependent r²SCAN hybrid (10.7% exact exchange, which is 1/ε∞ in r²SCAN) are single points on those. Each supercell's energy follows our DFT code's search for lower electronic states, magnetic ones included. The reference is a perfect supercell of 576 atoms with the same length along the line. Forces are under 0.02 eV/Å, at the k-point (¼, ¼, ¼). Charged cells have Kumagai and Oba's correction, with r²SCAN's static permittivity (a mean of 11.4), and the two cells are aligned by the potential at the atoms farthest from the cores. A charge counts only where our own test finds its carriers bound to the defect, and not spread through the cell or along a core. A carrier that only a hybrid's own relaxation would trap is missed.", "search": "At the core the learned potential PET-MAD made 54 relaxations, from unlike sites and from random leaps. At each charge of the main search another learned potential relaxed 33 starts. DFT relaxed 22 structures: the lowest of those and some sites picked for their strain or bonding, and at other charges its own lowest and some with a bond opened. The perfect crystal was searched likewise, with 5 in DFT.", "known_errors": "This kind of calculation missed its small check against measurements. In Si, r²SCAN binds neutral O 44% and neutral B 90% more strongly than measured, and neutral Au 53% more weakly, though measurements average over sites. A weaker check of sites, mostly against images of nitride alloys, passed with 9 of 10: in eight cases in GaN, AlN and diamond (four from one experiment) r²SCAN puts the solute on the observed side of the core, as its size alone would, and in GaN it picks the dislocation that gathers more Al, but not the one that gathers more Mg. Binding energies in other hosts, and the charge levels, are unchecked. In 15 repeats, a cell with 1.8 times the atoms changed r²SCAN's binding by 0.025 eV (3%) on average, and by up to 0.08 eV (20%) for a charged dopant in GaAs. In 5, a longer line changed it by 0.016 eV (1%) on average. In 29 random cases, two searches from different seeds, one twice as wide and neither with exchanges of atoms, gave main values within 0.05 eV in 25. For a vacancy and an interstitial in SiC they differed by 0.6 and 0.7 eV (19 and 66%). In 6 cases the energy at some charge differed by over 0.1 eV, so the other charges and the levels are less sure. On 67 bindings in 14 semiconductors, r²SCAN in VASP differed by 0.024 eV (2%) on average, and at most by 0.18 eV (43%), for Cu in InP. That leaves out five in which VASP ended in another spin state, and those in which it gave no value. In 58 tests of r²SCAN, PBEsol and RPBE on small cells, these settings gave forces within 0.5% of those at 600 eV with the default cores.", "doubts": ["A charged defect's binding here includes the electrostatic potential of a charged line, which depends on the distance to the other core, and in a real crystal on its screening.", "Some of these results are doubtful; see the notes after them."], "charge": {"at_the_core": -1, "in_the_perfect_crystal": -1}, "binding_energy_eV": {"r²SCAN": 0.68, "HSE06": 0.72, "dielectric-dependent r²SCAN hybrid": 0.69}, "agreement": "All find attraction. They span 0.04 eV, or 6% of their mean size.", "by_charge": {"+3": {"r²SCAN at the core": "4 Ga at 2.46–2.54 Å, 0.0 μB, but not stable while the clean core is neutral, so the core itself may hold these carriers", "r²SCAN in the perfect crystal": "leaves holes in a band"}, "+2": {"r²SCAN at the core": "4 Ga at 2.30–2.66 Å, 1.0 μB, but not stable while the clean core is neutral, so the core itself may hold these carriers", "r²SCAN in the perfect crystal": "not calculated"}, "+1": {"r²SCAN at the core": "4 Ga at 2.45–2.56 Å, 0.0 μB", "r²SCAN in the perfect crystal": "4 Ga at 2.38–2.45 Å, 0.0 μB", "binding_eV": {"r²SCAN": 1.41}}, "0": {"r²SCAN at the core": "4 Ga at 2.45–2.56 Å, 1.0 μB", "r²SCAN in the perfect crystal": "4 Ga at 2.38–2.43 Å, 1.0 μB", "binding_eV": {"r²SCAN": 0.97, "HSE06": 1.16}}, "−1": {"r²SCAN at the core": "4 Ga at 2.45–2.57 Å, 0.0 μB", "r²SCAN in the perfect crystal": "4 Ga at 2.37 Å, 0.0 μB", "binding_eV": {"r²SCAN": 0.68, "HSE06": 0.72}}}, "charge_levels": {"about": "Transitions between the charges that count, in eV above the perfect crystal's valence edge, so with no shallow, hydrogen-like ones. HSE06 has only the charges that r²SCAN makes stable, or nearly so, in or near its gap, at the core or in the crystal. The core's are given only within the window in which the clean core stays neutral, as judged by the clean array's bands and by opening a bond to trap two carriers.", "r²SCAN": {"crystal's_gap": 1.85, "in_the_perfect_crystal": {"0/−1": 0.12}, "window": [0.34, 1.14], "at_the_core": {"+1/0": 0.41, "0/−1": 0.41}, "binding_eV_with_the_Fermi_level_at_the_window's_ends": [0.82, 0.68]}, "HSE06": {"crystal's_gap": 2.23, "in_the_perfect_crystal": {"0/−1": 0.22}, "window": [0.5, 1.59], "at_the_core": {"+1/−1": 0.71}, "binding_eV_with_the_Fermi_level_at_the_window's_ends": [1.15, 0.72]}}, "by_place": {"about": "r²SCAN's binding at each unlike place that it relaxed, with the charge −1 there and in the perfect crystal. ", "columns": ["x from the core's middle (Å)", "y", "the clean site's volume (% over the crystal's)", "nearest atoms", "binding (eV)"], "rows": [[0.0, 2.4, 24.3, "4 Ga at 2.45–2.57 Å", 0.68], [-4.2, 2.8, 4.7, "4 Ga at 2.39–2.49 Å", 0.19], [9.5, -8.1, -0.1, "4 Ga at 2.36–2.38 Å", 0.0, "between the dislocations"], [2.8, 0.0, 2.2, "4 Ga at 2.34–2.48 Å", -0.15], [0.0, -5.7, -7.2, "4 Ga at 2.31–2.33 Å", -0.89]]}, "structures_in_r²SCAN": {"about": "Of the main states. Atoms are given in Å from the guest, with z along the line, and at the core y normal to {001}. The crystal's nearest neighbours are 2.36 Å apart. A Löwdin charge depends on its basis, and suits only a comparison of the two places.", "clean_core": {"period_ang": 3.86, "in_7.71_ang_of_line": {"rings_of_3_4_5_or_7_atoms": {"5": 4, "7": 4}, "atoms_without_their_four_usual_neighbours": {"Ga bonded to 1 Ga and 3 P": 4}}, "shortest_and_longest_bonds_ang": {"Ga–P": [2.27, 2.62], "Ga–Ga": [2.42, 2.42]}, "least_and_greatest_bond_angle_deg": [99, 133]}, "at_the_core": {"ang_from_the_core's_middle": 2.4, "side": "away from the extra half-plane (stretched)", "clean_site's_Voronoi_volume_percent_over_the_crystal's": 24.3, "clean_site's_neighbours": {"Ga": 4}, "electron's_potential_energy_at_the_clean_site_over_the_far_atoms'_eV": -0.1, "nearest_atoms": "4 Ga at 2.45–2.57 Å", "ang_off_its_site": 0.05, "host_atoms_that_moved_over_0.3_bonds": 0, "Lowdin_charge_e": -0.13, "moment_added_to_the_cell_muB": 0.0, "charge_correction_eV": 0.06, "atoms": ["Ge 0.00 0.00 0.00", "Ga 0.00 1.51 -1.93", "Ga 0.00 1.51 1.93", "Ga -2.31 -1.11 0.00", "Ga 2.32 -1.11 0.00", "P 0.00 0.06 3.88", "P 0.00 0.06 -3.88", "P -1.96 3.05 -1.94", "P -1.96 3.05 1.94", "P 1.96 3.05 1.94", "P 1.96 3.05 -1.94", "P 2.81 -2.43 1.93", "P -2.81 -2.43 1.93", "P -2.81 -2.43 -1.93", "P 2.81 -2.43 -1.93", "P -4.22 0.38 0.00", "P 4.22 0.38 0.00"]}, "in_the_perfect_crystal": {"nearest_atoms": "4 Ga at 2.37 Å", "ang_off_its_site": 0.0, "host_atoms_that_moved_over_0.3_bonds": 0, "Lowdin_charge_e": -0.18, "moment_added_to_the_cell_muB": 0.0, "charge_correction_eV": 0.07, "atoms": ["Ge 0.00 0.00 0.00", "Ga -1.12 0.79 -1.94", "Ga -1.12 0.79 1.94", "Ga 2.24 0.79 0.00", "Ga 0.00 -2.37 0.00", "P -0.01 0.01 -3.87", "P -0.01 0.01 3.87", "P 2.25 3.16 0.00", "P -2.23 -3.17 0.00", "P 3.37 0.01 1.93", "P 3.37 0.01 -1.93", "P -1.13 3.16 1.95", "P -3.36 0.01 -1.95", "P -1.13 3.16 -1.95", "P -3.36 0.01 1.95", "P 1.12 -3.18 -1.93", "P 1.12 -3.18 1.93"]}}, "notes_on_the_results": {"doubts": ["So whatever happens over about 5 Å from a core may owe more to the cell than to a lone dislocation."]}, "run_times": ["r²SCAN relaxation of the host alone in the dipole's cell, with a search for lower electronic states, in our DFT code (560 atoms): 37 s on one H200.", "a search of a defect's sites and shapes, with the learned potential PET-MAD, 2 runs (560 to 576 atoms): 170 to 235 s each on 16 vCPUs (AMD EPYC).", "r²SCAN relaxation of the defect in the dipole's cell, with a search for lower electronic states, in our DFT code, 22 runs (560 atoms): 40 to 142 s each on one H100.", "relaxations with a learned potential, and not DFT, 9 runs (560 to 576 atoms): 4 to 12 s each on one shared H100.", "r²SCAN relaxation of the host after the guest has left, in the dipole's cell, with a search for lower electronic states, in our DFT code, 3 runs (560 atoms): 53 to 58 s each on one H100.", "HSE06 single point of the defect in the dipole's cell, with a search for lower electronic states, in our DFT code, 4 runs (560 atoms): 82 to 96 s each on one H100.", "HSE06 single point of the host alone in the dipole's cell, with a search for lower electronic states, in our DFT code (560 atoms): 84 s on one H200.", "r²SCAN relaxation of carriers that the clean core traps, in the dipole's cell, with a search for lower electronic states, in our DFT code (560 atoms): 41 s on one H200.", "HSE06 single point of carriers that the clean core traps, in the dipole's cell, with a search for lower electronic states, in our DFT code (560 atoms): 81 s on one H100.", "r²SCAN relaxation of carriers that the clean core traps, in the dipole's cell, with a search for lower electronic states, in our DFT code (560 atoms): 63 s on one H100.", "dielectric-dependent r²SCAN hybrid single point of the defect in the dipole's cell, with a search for lower electronic states, in our DFT code (560 atoms): 115 s on one H100.", "dielectric-dependent r²SCAN hybrid single point of the host alone in the dipole's cell, with a search for lower electronic states, in our DFT code (560 atoms): 104 s on one H200.", "r²SCAN relaxation of the host alone in the perfect supercell, with a search for lower electronic states, in our DFT code (576 atoms): 35 s on one H200.", "r²SCAN relaxation of the defect in the perfect supercell, with a search for lower electronic states, in our DFT code, 4 runs (576 atoms): 44 to 85 s each on one H200.", "r²SCAN relaxation of the defect in the perfect supercell, with a search for lower electronic states, in our DFT code (576 atoms): 72 s on one H100.", "HSE06 single point of the defect in the perfect supercell, with a search for lower electronic states, in our DFT code, 3 runs (576 atoms): 83 to 240 s each on one H200.", "HSE06 single point of the host alone in the perfect supercell, with a search for lower electronic states, in our DFT code (576 atoms): 79 s on one H200.", "dielectric-dependent r²SCAN hybrid single point of the defect in the perfect supercell, with a search for lower electronic states, in our DFT code (576 atoms): 116 s on one H200.", "dielectric-dependent r²SCAN hybrid single point of the host alone in the perfect supercell, with a search for lower electronic states, in our DFT code (576 atoms): 112 s on one H200."]}